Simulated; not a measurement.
{"formula": "Cs4V2O3S4", "space_group": "Pnma", "property": "spin–orbit splittings at the band edges", "method": {"name": "r²SCAN with spin–orbit coupling", "program": "dft", "known_error": "In our tests on 11 semiconductors with no atom heavier than tellurium, r²SCAN's split-off energies were typically 5% under the measured ones (in Carrier and Wei, arXiv:cond-mat/0403409), while its gaps are usually too narrow, and its spin splittings have had only one test against measurement (Sakano et al., arXiv:1205.3005)."}, "notes": ["The bands, and so the gap, were made self-consistent with spin–orbit coupling, with no atom moved.", "The crystal has an inversion, which with time reversal keeps every level twofold, so no band's spins are split.", "Coordinates of k are in the reciprocal axes of the conventional cell.", "The remaining notes are on the crystal's structure and ground state.", "In our tests on thirteen oxides of pentavalent V, the gap in r²SCAN was from 13% narrower than the measured one to 30% wider, and more often wider."], "structure": {"cell": {"a": 13.287, "b": 8.718, "c": 12.234}, "sites": [["Cs", "4c", 0.0615, 0.25, 0.1416], ["Cs", "4c", 0.1616, 0.25, 0.4362], ["Cs", "4c", 0.336, 0.25, 0.0025], ["Cs", "4c", 0.4108, 0.25, 0.6458], ["V", "8d", 0.1648, 0.053, 0.7505], ["O", "4c", 0.2021, 0.25, 0.7357], ["O", "8d", 0.2421, 0.0524, 0.206], ["S", "8d", 0.0315, 0.0152, 0.6541], ["S", "8d", 0.1352, 0.0055, 0.9202]], "relaxed_in": "r²SCAN+rVV10", "starting_structure": "a measured one from the Crystallography Open Database"}, "values": {"r²SCAN_gap_without_the_coupling_eV": 2.03, "r²SCAN_gap_with_the_coupling_eV": 2.03, "valence_top_at": "Γ", "conduction_bottom_at": "near k = (0, 0.5, 0.33)", "valence_spin_splitting_meV": 0, "valence_spin_splitting_coefficient_α_eV_Å": 0, "conduction_spin_splitting_meV": 0, "conduction_spin_splitting_coefficient_α_eV_Å": 0}, "ground_state": {"method": "r²SCAN+rVV10", "program": "dft", "energy_above_hull_meV_per_atom": 0, "magnetic_order": "none"}, "notes_on_the_results": {"notes": ["Without the coupling, neither edge is a threefold level that lies clear of the other bands, so no split-off energy is given."]}, "run_times": {"this_property": ["r²SCAN single point, 2 runs (52 atoms): 13 s (12 k-points) and 19 s (45 k-points) on 16 vCPUs (AMD EPYC).", "r²SCAN single point with band energies, 3 runs (52 atoms, 12 k-points): from 19 s (bands at 6 k-points) to 45 s (bands at 47 k-points) on 16 vCPUs (AMD EPYC), summing to 1.7 min.", "r²SCAN+SOC single point with band energies (52 atoms, 12 k-points, with a search for the band edges over many further k-points): 86 s on 16 vCPUs (AMD EPYC).", "Together these used 59 vCPU-minutes."]}}